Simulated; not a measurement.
{"formula": "Mo5GeB2", "space_group": "I4/mcm", "property": "relaxed structure and formation energy", "method": {"name": "r²SCAN", "program": "dft", "known_error": "On alloys and other crystals with few anions or none in our tests, it missed measured formation enthalpies by 0.05 eV per atom and volumes by 1.5% on average. Its competing phases and elements may have used any of our builds. Put on one zero, their energies agreed within 0.13 meV per atom in nine of ten, but about one magnetic run in fifty ended in another state."}, "notes": ["A learned potential took the relaxation's first steps, and DFT finished it. No distortion of lower symmetry was looked for, except any that an order of spins or orbitals brings, so the crystal may be unstable against one.", "The hull is built from a list of measured and predicted phases of these elements, in the same method. Most of those were relaxed by a learned potential and then loosely by DFT, which in a few left the potential's cell as it was.", "In our tests the cohesive energies of 22 transition metals missed by 0.4 eV per atom on average, and a compound carries its elements' errors in proportion.", "The states at the Fermi level are averaged over about 0.1 eV.", "A label such as Mo1 counts that element's sites, in the structure's order.", "The formation energy is relative to bcc Mo, diamond Ge and α-rhombohedral B.", "Our list of phases has no other structure of this formula, so none was compared."], "values": {"formation_energy_eV_per_atom": -0.313, "energy_above_hull_meV_per_atom": 27, "cohesive_energy_eV_per_atom": 5.87, "band_gap_eV": 0.0, "states_at_fermi_level_per_eV_per_atom": 0.6, "unenhanced_sommerfeld_coefficient_mJ_per_K2_per_mol_of_atoms": 1.42, "density_g_per_cm3": 9.27, "volume_Å3_per_atom": 12.85, "magnetic_order": "none", "dimensions_of_bonding": 3, "is_polar": false, "nearest_neighbours_Å": {"B–B": 2.13, "Mo–B": 2.32, "Mo–Ge": 2.6}, "neighbours": {"Mo1": "4 B at 2.40 Å, 8 Mo at 2.74 Å and 2 Ge at 2.79 Å", "Mo2": "3 B (2 at 2.32 and 1 at 2.40 Å), 2 Ge at 2.60 Å and 11 Mo at 2.74 to 3.22 Å", "Ge": "10 Mo (8 at 2.60 and 2 at 2.79 Å)", "B": "1 B at 2.13 Å and 8 Mo (4 at 2.32 and 4 at 2.40 Å)"}, "lowest_mixture_of_other_formulas": [{"formula": "MoB", "space_group": "I4_1/amd", "share_of_atoms": 0.5, "formation_energy_eV_per_atom": -0.525, "structure_is_from": "the Materials Project"}, {"formula": "Mo3Ge", "space_group": "Pm-3n", "share_of_atoms": 0.5, "formation_energy_eV_per_atom": -0.155, "structure_is_from": "the Materials Project"}], "energy_above_that_mixture_meV_per_atom": 27}, "structure": {"cell": {"a": 6.07, "c": 11.158}, "sites": [["Mo", "4c", 0, 0, 0], ["Mo", "16l", 0.161, 0.661, 0.1369], ["Ge", "4a", 0, 0, 0.25], ["B", "8h", 0.3761, 0.8761, 0]], "relaxed_in": "r²SCAN", "before_relaxation": {"source": "a calculated one, made by putting other elements into a structure from the Materials Project or the Crystallography Open Database and relaxing it with the learned potential PET-OMat", "space_group": "I4/mcm", "cell": {"a": 6.091, "c": 11.203}, "sites": [["Mo", "4c", 0, 0, 0], ["Mo", "16l", 0.1601, 0.6601, 0.1367], ["Ge", "4a", 0, 0, 0.25], ["B", "8h", 0.3741, 0.8741, 0]]}}, "notes_on_the_results": {"notes": ["The relaxed crystal is itself among the listed phases, one built by analogy.", "No lower state came from starting with parallel or opposed spins."]}, "run_times": {"relaxation_and_ground_state": ["The learned potential PET-MAD, first guess at the structure, which DFT may not use (16 atoms): 11 s on 4 vCPUs (Intel Xeon).", "r²SCAN single point, 11 runs (16 atoms): from 8 s (144 k-points, light settings) to 55 s (144 k-points, spin-polarised, light settings) on 4 vCPUs, summing to 4.5 min.", "r²SCAN relaxation (16 atoms, 200 k-points, 6 steps): 15 s on 4 vCPUs (AMD EPYC).", "r²SCAN single point with band energies (16 atoms, 245 k-points, bands at 112 k-points): 20 s on 4 vCPUs (Intel Xeon 6975P-C).", "Together these used 21 vCPU-minutes."]}}